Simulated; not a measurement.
{"material": "amorphous SiO₂/largely crystalline HfO₂ with an oxide layer of 50% Ge and 50% Mo", "family": "dipole layers between amorphous silica and largely crystalline hafnia", "design": {"dopant": "Mo", "codopant": "Ge", "share": 50}, "added_cations_1e14_per_cm2": {"Ge": 3.63, "Mo": 3.63}, "method": "Learned potentials made this structure. NEP89 quenched the two films, and PET-MAD relaxed them, and then, with every mass set to 25 u, melted the middle of the stack at 5000 K, held it at 3200 K for 4.5 ps, cooled it to 1400 K in 9 ps and then to 100 K, and relaxed it. r²SCAN at 500 eV (PAW, Γ point, dipole correction) then relaxed it for up to 12 steps, towards 0.12 eV/Å. Atoms tagged 0 stayed where the potentials put them, and those tagged 2 moved as one body. The undoped stacks' and crystalline oxides' values were calculated beforehand in the DFT code, with the same PAW files. A threshold shift is the vacuum step of a blank, which is the same stack with a layer of HfO₂, less this stack's.", "check_against_measurements": "This method missed its check: for six elements, differences between mean shifts were 0.32 V off, where 0.25 was allowed and predicting no change gives 0.44. That supports a large change's direction, and not its size. The other quantities are unchecked. No measured shift was compared for Ge. No measured shift was compared for Mo.", "limits": "There is no silicon channel, gate metal or fixed charge, and the layer was put at the interface by hand. The potentials have no explicit long-range electrostatics. PET-MAD's energies favour large dipoles more than r²SCAN's do, so it probably exaggerates differences between layers. The slab's free faces can set its gap. The melt's height is fixed by an assumed volume for each oxide, which the added thickness mostly repeats.", "note": "This is one small glass. Its step scatters from glass to glass by 0.6 to 1.2 V, depending on the layer, so only the mean of many is a prediction. A state's shares are as the DFT code divides it among the atoms, and another division would give other shares.", "zero_of_the_shifts": "The blank only adds HfO₂ to HfO₂, which should shift nothing, yet its vacuum step lies 0.26 ± 0.05 V from that of the stack with no layer, for an unknown cause. So the zero of these shifts is unsure by about that much, and those from the blank were mostly more negative than the measured ones.", "threshold_shift_of_all_cells_V": {"mean": -0.362, "standard_error": 0.067, "cells": 127, "mean_from_the_stack_with_no_layer": -0.097}, "r2SCAN": {"vacuum_step_hafnia_less_silica_eV": -1.226, "slab_gap_eV": 2.648, "highest_filled_state_shares": {"O": 0.96, "Si": 0.0, "Hf": 0.04, "Ge": 0.0, "Mo": 0.0}, "lowest_empty_state_shares": {"O": 0.37, "Si": 0.0, "Hf": 0.04, "Ge": 0.0, "Mo": 0.58}, "threshold_shift_V": -0.004, "largest_force_left_eV_per_angstrom": 0.067, "dopants": {"Ge": {"effective_coordination_number": 3.98, "oxygen_bond_angstrom": 1.762, "share_of_its_oxygens_on_Si": 0.33, "share_of_its_oxygens_on_Hf": 0.47}, "Mo": {"effective_coordination_number": 3.98, "oxygen_bond_angstrom": 1.79, "share_of_its_oxygens_on_Si": 0.12, "share_of_its_oxygens_on_Hf": 0.53}}, "Si_O_Si_bridges": 43, "oxygens_on_one_Si": 10, "O_O_bonds": 0}, "structure_from_the_learned_potentials": {"cell_angstrom": [10.5, 10.5, 30.0], "elements": "O Si O O Si Si O O O O O Si O Si O Si O O Si O O O O Si Si O Si O Si O Si O O O Si Si O O Si O O O Si O Si O Si Si Si O O O Si Si O O O Si O O O O O O O Si O O O O O O O O O Hf Hf O O O O O O O O Hf O O O O O O O Hf O O O O O O Hf Hf O O O O Hf O Hf Hf O O O Hf Hf O O O O Hf O O O Hf O Hf O O O Hf Hf Hf O Hf O Hf O Hf Hf Hf Hf O O Hf O O O Ge O O O Mo O Ge O Ge O Mo Mo Ge O Mo O O O O O O O O O O", "tags": "1000001100100110001011011011110010101011100100010011000011100010000010102122111222221221122212122111122111111221111212211121222222222211112211111111111111111111111111111111", "positions_angstrom": [[8.34, 9.524, 9.625], [5.124, 1.172, 6.223], [5.323, 3.706, 8.561], [8.865, 1.651, 5.926], [7.66, 2.62, 6.444], [10.136, 1.412, 6.896], [9.349, 5.606, 12.072], [4.042, 0.418, 10.362], [8.237, 4.099, 6.192], [4.528, 6.225, 8.567], [7.554, 2.535, 16.513], [8.641, 9.618, 8.052], [7.549, 8.554, 5.201], [6.009, 2.729, 16.048], [2.056, 2.416, 11.681], [0.167, 6.698, 8.587], [8.772, 8.165, 7.35], [3.753, 8.69, 9.028], [2.962, 10.031, 9.508], [9.89, 0.076, 7.774], [10.462, 3.224, 15.582], [2.58, 4.636, 15.141], [0.75, 8.021, 7.79], [6.674, 2.386, 13.045], [1.203, 9.426, 12.248], [2.434, 0.303, 8.086], [7.248, 8.749, 10.54], [8.132, 7.746, 11.42], [2.102, 3.92, 10.982], [3.328, 4.273, 9.987], [5.025, 7.752, 8.611], [9.002, 6.321, 5.382], [6.334, 1.651, 10.179], [10.246, 2.674, 7.924], [8.851, 4.071, 11.766], [6.013, 2.256, 8.758], [0.269, 8.062, 12.282], [3.163, 4.462, 7.163], [10.089, 2.985, 9.498], [0.781, 3.931, 10.055], [6.32, 9.803, 11.372], [3.552, 1.296, 5.842], [1.809, 5.321, 6.861], [2.365, 6.15, 17.945], [9.44, 5.14, 6.41], [1.423, 5.681, 8.414], [2.34, 0.419, 6.477], [9.624, 7.128, 11.531], [8.935, 7.883, 5.742], [7.305, 10.165, 7.328], [1.871, 9.641, 10.724], [2.225, 9.505, 13.528], [4.047, 4.688, 8.555], [1.264, 8.144, 6.241], [5.156, 1.198, 7.86], [0.493, 4.634, 6.141], [6.226, 7.865, 9.667], [5.453, 0.66, 11.104], [8.805, 3.759, 10.152], [9.471, 5.82, 7.888], [0.996, 1.225, 6.071], [10.416, 8.448, 5.338], [1.582, 9.008, 16.482], [2.024, 6.709, 5.995], [6.22, 2.295, 5.732], [6.49, 9.203, 6.28], [7.465, 2.416, 8.049], [5.609, 8.139, 7.135], [10.262, 7.06, 10.056], [2.268, 9.375, 5.954], [10.262, 1.541, 10.224], [5.518, 10.246, 5.545], [4.372, 5.012, 24.749], [5.032, 3.439, 18.989], [6.857, 10.26, 22.982], [8.332, 3.261, 24.368], [9.385, 2.948, 20.73], [2.809, 8.854, 19.591], [5.507, 4.828, 21.078], [1.607, 3.258, 22.983], [4.374, 8.51, 24.746], [6.854, 3.262, 22.986], [9.579, 3.269, 22.781], [4.375, 1.51, 24.746], [10.102, 3.422, 18.933], [5.742, 5.012, 23.276], [4.332, 10.263, 22.789], [2.692, 4.266, 19.805], [10.147, 5.303, 17.241], [1.607, 6.757, 22.985], [1.932, 1.506, 24.796], [9.627, 1.513, 24.735], [5.637, 1.331, 21.094], [0.493, 5.008, 23.268], [7.586, 3.548, 20.001], [7.186, 8.512, 24.797], [1.931, 5.005, 24.798], [7.867, 1.233, 13.1], [3.048, 1.336, 20.517], [5.686, 8.966, 21.106], [1.626, 8.11, 18.276], [0.496, 8.507, 23.265], [4.328, 6.763, 22.79], [7.65, 10.291, 18.097], [5.304, 5.909, 18.347], [7.471, 4.87, 17.802], [3.978, 10.09, 20.618], [7.626, 6.26, 20.147], [5.644, 10.067, 16.966], [0.497, 1.507, 23.265], [7.187, 1.51, 24.796], [7.987, 6.092, 15.607], [0.19, 0.212, 12.536], [9.428, 7.089, 20.731], [0.934, 4.976, 19.039], [1.932, 8.509, 24.796], [0.234, 6.9, 19.227], [6.856, 6.76, 22.986], [1.609, 10.258, 22.98], [9.165, 3.444, 17.104], [2.109, 1.1, 15.439], [5.388, 1.57, 12.438], [9.625, 5.013, 24.742], [6.892, 10.307, 20.128], [9.627, 8.509, 24.737], [8.333, 6.759, 24.369], [4.327, 3.266, 22.791], [9.579, 6.762, 22.78], [7.185, 5.01, 24.799], [3.077, 3.257, 24.375], [8.333, 10.259, 24.366], [5.744, 1.51, 23.274], [9.582, 10.261, 22.78], [3.079, 10.257, 24.372], [8.447, 8.908, 20.469], [3.716, 4.472, 17.782], [0.344, 1.575, 21.162], [10.065, 10.254, 20.658], [3.079, 6.757, 24.375], [5.745, 8.511, 23.274], [4.074, 2.974, 20.674], [0.186, 9.678, 18.811], [0.359, 8.486, 21.246], [9.448, 10.049, 17.276], [9.935, 3.09, 12.525], [5.207, 4.071, 16.471], [7.362, 3.668, 12.305], [1.139, 2.191, 16.386], [6.131, 2.874, 14.444], [5.169, 10.26, 18.927], [1.971, 4.982, 12.22], [6.547, 4.95, 19.559], [0.225, 6.308, 14.697], [0.399, 1.79, 11.834], [4.125, 9.516, 15.817], [2.511, 9.869, 15.264], [10.281, 1.456, 17.361], [1.851, 5.67, 13.998], [6.388, 6.295, 16.651], [9.64, 6.523, 16.074], [9.572, 8.084, 16.806], [8.336, 10.319, 14.221], [7.047, 10.149, 15.398], [10.411, 4.992, 20.957], [2.87, 6.993, 13.964], [5.222, 6.394, 15.451], [5.222, 1.433, 16.557], [8.483, 1.09, 20.448], [6.492, 7.979, 17.144], [2.107, 3.245, 17.448], [9.756, 0.047, 15.26], [8.482, 8.777, 13.585]]}, "structure_after_r2SCAN": {"cell_angstrom": [10.5, 10.5, 30.0], "elements": "O Si O O Si Si O O O O O Si O Si O Si O O Si O O O O Si Si O Si O Si O Si O O O Si Si O O Si O O O Si O Si O Si Si Si O O O Si Si O O O Si O O O O O O O Si O O O O O O O O O Hf Hf O O O O O O O O Hf O O O O O O O Hf O O O O O O Hf Hf O O O O Hf O Hf Hf O O O Hf Hf O O O O Hf O O O Hf O Hf O O O Hf Hf Hf O Hf O Hf O Hf Hf Hf Hf O O Hf O O O Ge O O O Mo O Ge O Ge O Mo Mo Ge O Mo O O O O O O O O O O", "tags": "1000001100100110001011011011110010101011100100010011000011100010000010102122111222221221122212122111122111111221111212211121222222222211112211111111111111111111111111111111", "positions_angstrom": [[8.344, 9.524, 9.624], [5.124, 1.172, 6.223], [5.323, 3.706, 8.561], [8.865, 1.651, 5.926], [7.66, 2.62, 6.444], [10.136, 1.412, 6.896], [9.358, 5.609, 12.08], [4.05, 0.416, 10.364], [8.237, 4.099, 6.192], [4.528, 6.225, 8.567], [7.672, 2.509, 16.493], [8.641, 9.618, 8.052], [7.549, 8.554, 5.201], [6.115, 2.685, 16.06], [2.062, 2.426, 11.674], [0.167, 6.698, 8.587], [8.772, 8.165, 7.35], [3.753, 8.69, 9.028], [2.968, 10.033, 9.505], [9.89, 0.076, 7.774], [10.562, 3.168, 15.536], [2.652, 4.562, 14.995], [0.75, 8.021, 7.79], [6.716, 2.358, 13.04], [1.228, 9.424, 12.241], [2.434, 0.303, 8.086], [7.252, 8.741, 10.534], [8.135, 7.729, 11.404], [2.101, 3.918, 10.955], [3.333, 4.261, 9.973], [5.025, 7.752, 8.611], [9.002, 6.321, 5.382], [6.342, 1.639, 10.169], [10.246, 2.674, 7.924], [8.862, 4.074, 11.772], [6.013, 2.256, 8.758], [0.291, 8.062, 12.263], [3.163, 4.462, 7.163], [10.084, 2.975, 9.498], [0.788, 3.915, 10.027], [6.329, 9.796, 11.364], [3.552, 1.296, 5.842], [1.809, 5.321, 6.861], [2.511, 6.111, 17.938], [9.44, 5.14, 6.41], [1.423, 5.681, 8.414], [2.34, 0.419, 6.477], [9.632, 7.128, 11.531], [8.935, 7.883, 5.742], [7.305, 10.165, 7.328], [1.878, 9.648, 10.716], [2.265, 9.474, 13.506], [4.047, 4.688, 8.555], [1.264, 8.144, 6.241], [5.156, 1.198, 7.86], [0.493, 4.634, 6.141], [6.231, 7.866, 9.657], [5.464, 0.651, 11.102], [8.813, 3.763, 10.157], [9.471, 5.82, 7.888], [0.996, 1.225, 6.071], [10.416, 8.448, 5.338], [1.702, 8.956, 16.453], [2.024, 6.709, 5.995], [6.22, 2.295, 5.732], [6.49, 9.203, 6.28], [7.465, 2.416, 8.049], [5.609, 8.139, 7.135], [10.266, 7.052, 10.055], [2.268, 9.375, 5.954], [10.255, 1.536, 10.234], [5.518, 10.246, 5.545], [4.518, 4.958, 24.725], [5.198, 3.386, 18.981], [7.003, 10.207, 22.957], [8.478, 3.207, 24.344], [9.53, 2.895, 20.707], [2.95, 8.806, 19.554], [5.664, 4.812, 21.058], [1.753, 3.204, 22.958], [4.52, 8.456, 24.722], [7.0, 3.208, 22.962], [9.725, 3.216, 22.757], [4.521, 1.457, 24.722], [10.221, 3.39, 18.908], [5.888, 4.958, 23.252], [4.478, 10.209, 22.765], [2.851, 4.196, 19.776], [10.289, 5.263, 17.197], [1.753, 6.704, 22.961], [2.078, 1.452, 24.772], [9.773, 1.459, 24.71], [5.771, 1.286, 21.068], [0.639, 4.954, 23.244], [7.732, 3.507, 20.001], [7.332, 8.458, 24.773], [2.077, 4.952, 24.774], [7.922, 1.221, 13.069], [3.198, 1.275, 20.455], [5.838, 8.919, 21.085], [1.756, 8.063, 18.258], [0.642, 8.453, 23.241], [4.474, 6.709, 22.766], [7.786, 10.235, 18.062], [5.445, 5.877, 18.326], [7.606, 4.822, 17.772], [4.132, 10.033, 20.584], [7.785, 6.216, 20.106], [5.752, 10.016, 16.944], [0.643, 1.453, 23.241], [7.333, 1.456, 24.772], [8.124, 6.066, 15.58], [0.223, 0.215, 12.545], [9.577, 7.035, 20.71], [1.08, 4.922, 19.019], [2.078, 8.455, 24.772], [0.372, 6.844, 19.202], [7.002, 6.707, 22.962], [1.755, 10.204, 22.956], [9.292, 3.411, 17.077], [2.229, 1.066, 15.412], [5.417, 1.561, 12.434], [9.771, 4.959, 24.718], [7.055, 10.235, 20.089], [9.773, 8.455, 24.713], [8.479, 6.705, 24.345], [4.473, 3.212, 22.767], [9.725, 6.708, 22.756], [7.331, 4.957, 24.775], [3.223, 3.203, 24.351], [8.479, 10.205, 24.342], [5.89, 1.456, 23.25], [9.728, 10.208, 22.756], [3.225, 10.203, 24.348], [8.596, 8.85, 20.445], [3.864, 4.446, 17.82], [0.485, 1.522, 21.135], [10.213, 10.201, 20.636], [3.225, 6.703, 24.351], [5.891, 8.457, 23.25], [4.246, 2.889, 20.655], [0.314, 9.623, 18.782], [0.504, 8.436, 21.22], [9.588, 10.017, 17.247], [9.957, 3.101, 12.522], [5.303, 4.022, 16.47], [7.378, 3.661, 12.313], [1.268, 2.175, 16.35], [6.19, 2.812, 14.454], [5.315, 10.19, 18.908], [1.975, 5.024, 12.148], [6.696, 4.904, 19.539], [0.343, 6.332, 14.665], [0.41, 1.795, 11.836], [4.236, 9.494, 15.765], [2.61, 9.834, 15.234], [10.436, 1.419, 17.343], [1.946, 5.674, 13.929], [6.524, 6.252, 16.62], [9.774, 6.496, 16.055], [9.69, 8.052, 16.79], [8.425, 10.32, 14.197], [7.132, 10.141, 15.365], [10.58, 4.932, 20.944], [3.011, 6.967, 13.932], [5.387, 6.324, 15.392], [5.351, 1.388, 16.602], [8.628, 1.036, 20.411], [6.608, 7.932, 17.119], [2.226, 3.253, 17.393], [9.852, 0.022, 15.231], [8.555, 8.788, 13.534]]}, "run_times": ["melt and quench of 2 cells with the learned potential PET-MAD, 64 runs (172 atoms): 2,213 to 8,244 s each on 4 vCPUs (AMD EPYC, Intel Xeon).", "r²SCAN relaxation, 128 runs (172 atoms): 115 to 1,035 s each on 16 vCPUs (AMD EPYC, Intel Xeon).", "HSE06 single point, 4 runs (172 atoms): 483 to 725 s each on 16 vCPUs (AMD EPYC, Intel Xeon)."]}